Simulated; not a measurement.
{"formula": "P4O6", "space_group": "P2_1/m", "property": "band gap under pressure", "method": {"name": "r²SCAN+rVV10, from cells of slightly less and more volume with the shape and atoms relaxed, at 0 K", "program": "dft", "known_error": "In our tests of r²SCAN on nine mostly stiff crystals without moments, the gap's dE/d ln V was on average 1.0 eV from the measured one and its dE/dP 7 meV per GPa, though a soft crystal's error per GPa can be many times that."}, "notes": ["Its molecules, chains or layers are only weakly bound to one another, so the modulus, and any slope per GPa, is rough.", "The remaining notes are on the crystal's structure and ground state.", "A real form can lie above another if it is made at high pressure or temperature. DFT can also misrank two forms, as r²SCAN puts rutile above anatase, and hcp Co above bcc.", "In a crystal of molecules, the gap in r²SCAN+rVV10 was typically 35 to 45% narrower than by G₀W₀ in our tests."], "caution": "Some of these results are doubtful; see the notes after them.", "structure": {"cell": {"a": 6.221, "b": 7.692, "c": 6.603, "beta": 109.76}, "sites": [["P", "2e", 0.1613, 0.25, 0.3684], ["P", "2e", 0.7595, 0.25, 0.5141], ["P", "4f", 0.2568, 0.5586, 0.8789], ["O", "2e", 0.0383, 0.25, 0.5537], ["O", "2e", 0.6697, 0.25, 0.0091], ["O", "4f", 0.0241, 0.0858, 0.2193], ["O", "4f", 0.3179, 0.5856, 0.6568]], "relaxed_in": "r²SCAN+rVV10", "starting_structure": "a measured one from the Crystallography Open Database"}, "values": {"gap_slope_with_pressure_meV_per_GPa": -131, "gap_slope_with_log_volume_eV": 1.54, "least_direct_gap_slope_with_log_volume_eV": 1.25, "hydrostatic_bulk_modulus_GPa": 11.8}, "ground_state": {"method": "r²SCAN+rVV10", "program": "dft", "energy_above_hull_meV_per_atom": 191, "band_gap_eV": 3.88, "magnetic_order": "none"}, "notes_on_the_results": {"notes": ["With 2% less and more volume (steps of 0.02 in ln V), and the shape and atoms relaxed, the pressure changes by +0.26 and −0.21 GPa, which is a bulk modulus of 11.8 GPa. Each 1% of volume changes a by 0.44%, b by 0.30% and c by 0.29%, and the angles too.", "The r²SCAN+rVV10 gap changes by −32 meV when squeezed and by +30 meV when stretched, so dE/d ln V is 1.54 eV and dE/dP is −131.4 meV per GPa.", "The least direct gap changes by −25 meV when squeezed and by +25 meV when stretched, so its dE/d ln V is 1.25 eV and its dE/dP is −106.0 meV per GPa.", "In this method a strain lowers the structure's energy, so it is mechanically unstable, and these results are for it with its symmetry kept.", "The remaining notes are on the crystal's structure and ground state.", "Its volume ends 10% smaller than in the measured structure from which it began. The calculation leaves out thermal and zero-point expansion.", "Another structure of this formula, one built by analogy in space group P2_1, whose strongest bonds, judged by their lengths, form layers, lies 26 meV per atom below the crystal."]}, "run_times": {"this_property": ["r²SCAN+rVV10 relaxation in a fixed cell, 9 runs (20 atoms, 144 k-points): from 13 s (2 steps) to 1.8 min (6 steps) on 16 vCPUs (Intel Xeon), summing to 4.9 min.", "r²SCAN+rVV10 single point with band energies, 3 runs (20 atoms, 36 k-points): from 4 s to 31 s (both of those: bands at 55 k-points) on 16 vCPUs, summing to 43 s.", "Together these used 90 vCPU-minutes."]}}